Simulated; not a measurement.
{"formula": "Sc2TaRh5B2", "space_group": "P4/mbm", "property": "plasma frequency and Fermi velocity", "method": {"name": "r²SCAN", "program": "The DFT code and BoltzTraP2 26.3.1", "known_error": "In our tests on 28 metals, its plasma frequencies missed the measured ones by 13% in the median and were mostly too high, most of all in the magnets Fe and FeSn, at 1.7 and 2.6 times the measured."}, "notes": ["BoltzTraP2 interpolated the bands from 210 irreducible k-points. The sums over the Fermi surface are at 300 K, without spin–orbit coupling. The plasma frequency is Drude's, unscreened. All electrons are taken to have one mean free path λ, which isn't calculated. Correlations that make electrons heavier are left out."], "caution": "Some of these results are doubtful; see the notes after them.", "values": {"plasma_frequency_eV": 3.87, "rms_fermi_velocity_1e5_m_per_s": 4.94, "resistivity_times_mean_free_path_1e-16_ohm_m2": 17.4, "lowest_plasma_frequency_eV": 1.81, "highest_plasma_frequency_eV": 6.19, "resistivity_times_mean_free_path_along_best_axis_1e-16_ohm_m2": 7.23, "resistivity_times_mean_free_path_along_worst_axis_1e-16_ohm_m2": 58.3}, "structure": {"cell": {"a": 9.238, "c": 3.212}, "sites": [["Sc", "4g", 0.1741, 0.6741, 0], ["Ta", "2a", 0, 0, 0], ["Rh", "2c", 0, 0.5, 0.5], ["Rh", "8j", 0.0716, 0.2181, 0.5], ["B", "4g", 0.3799, 0.8799, 0]], "relaxed_in": "r²SCAN", "starting_structure": "a calculated one from the Alexandria database"}, "ground_state": {"method": "r²SCAN", "program": "dft", "energy_above_hull_meV_per_atom": 21, "magnetic_order": "none"}, "notes_on_the_results": {"notes": ["The plasma frequency is 1.81 eV in the ab plane and 6.19 along c, with a root mean square of 3.87. On their own k-mesh, these sums have 0.32 states per eV and atom at the Fermi level.", "The resistivity times λ is 58.3 × 10⁻¹⁶ Ω m² in the ab plane and 7.23 along c, with a harmonic mean of 17.4.", "Its free electrons move almost only along one direction. Such a metal often opens a gap by a Peierls distortion, which needs a larger cell or less symmetry than the relaxation allows."]}, "run_times": {"this_property": ["r²SCAN single point with band energies, 5 runs (20 atoms, 162 k-points): from 9 s (bands at 42 k-points) to 71 s (bands at 320 k-points) on 16 vCPUs, summing to 2.8 min.", "BoltzTraP2, band interpolation and Boltzmann transport, 3 runs (20 atoms, 14 bands): from 4 s (42 irreducible k-points) to 5 s (210 irreducible k-points) on 4 vCPUs (AMD EPYC), summing to 13 s.", "Together these used 45 vCPU-minutes."]}}